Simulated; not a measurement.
{"formula": "C18H19N", "space_group": "C2", "property": "Bader charges", "method": {"name": "r²SCAN+rVV10, with Bader's analysis of the density", "program": "our DFT code", "known_error": "In our tests on over 100 crystals, our DFT code's and VASP's mean charges of an element differed by 0.01 e in the median, and by about 0.3 e at most, in perchlorates, where our DFT code's match a calculation with all the electrons."}, "notes": ["Sites are numbered by element in the order of the structure's list, and are given only where an element's atoms differ by 0.05 e or more.", "A Bader charge is not an oxidation state: in a salt it's usually smaller, and in an alloy it also counts how the atoms share the space.", "Our own script averages the atoms' charges, and gives any maximum of the density on a bond between two like atoms of a non-metal or metalloid to those atoms.", "The remaining notes are on the crystal's structure and ground state.", "In a crystal of molecules, the gap in r²SCAN+rVV10 was typically 35 to 45% narrower than by G₀W₀ in our tests."], "structure": {"cell": {"a": 17.41, "b": 6.177, "c": 12.384, "beta": 93.88}, "sites": [["C", "4c", 0.0031, -0.0082, 0.3189], ["C", "4c", 0.0652, 0.922, 0.1482], ["C", "4c", 0.0724, 0.0436, 0.2555], ["C", "4c", 0.0835, 0.4194, 0.3406], ["C", "4c", 0.0948, 0.2857, 0.239], ["C", "4c", 0.1202, 0.3095, 0.4398], ["C", "4c", 0.1216, 0.3979, 0.5427], ["C", "4c", 0.1309, 0.6393, 0.8756], ["C", "4c", 0.1327, 0.5726, 0.7685], ["C", "4c", 0.1543, 0.5, 0.9597], ["C", "4c", 0.1542, 0.1063, 0.4265], ["C", "4c", 0.155, 0.0205, 0.3139], ["C", "4c", 0.1561, 0.283, 0.6308], ["C", "4c", 0.1571, 0.3639, 0.7434], ["C", "4c", 0.18, 0.2118, 0.2423], ["C", "4c", 0.1804, 0.2938, 0.9354], ["C", "4c", 0.1817, 0.2263, 0.8288], ["C", "4c", 0.1864, 0.0032, 0.5184], ["H", "4c", 0.003, 0.8199, 0.3396], ["H", "4c", 0.0013, 0.083, 0.3941], ["H", "4c", 0.0157, 0.9833, 0.0982], ["H", "4c", 0.022, 0.4448, 0.3508], ["H", "4c", 0.05, 0.0262, 0.7302], ["H", "4c", 0.0555, 0.7494, 0.1615], ["H", "4c", 0.0695, 0.3653, 0.1661], ["H", "4c", 0.0955, 0.5551, 0.5541], ["H", "4c", 0.109, 0.5803, 0.3328], ["H", "4c", 0.1116, 0.8018, 0.8931], ["H", "4c", 0.116, 0.9387, 0.1019], ["H", "4c", 0.1166, 0.6873, 0.7049], ["H", "4c", 0.1532, 0.5523, 0.0431], ["H", "4c", 0.1849, 0.8655, 0.3097], ["H", "4c", 0.1979, 0.1566, 0.1646], ["H", "4c", 0.2002, 0.1844, 0.9997], ["H", "4c", 0.2015, 0.0655, 0.8098], ["H", "4c", 0.213, 0.8446, 0.5115], ["H", "4c", 0.2231, 0.3222, 0.2792], ["N", "4c", 0.1878, 0.0875, 0.6175]], "relaxed_in": "r²SCAN+rVV10", "starting_structure": "a measured one from the Crystallography Open Database"}, "values": {"mean_charges_e": {"C": 0.04, "H": 0.03, "N": -1.3}, "charges_of_unlike_sites_e": {"C1": -0.03, "C2": -0.02, "C3": 0.06, "C4": 0.01, "C5": 0.02, "C6": -0.03, "C7": -0.05, "C8": -0.04, "C9": -0.04, "C10": -0.05, "C11": -0.03, "C12": 0.01, "C13": 0.56, "C14": -0.02, "C15": -0.03, "C16": -0.05, "C17": -0.05, "C18": 0.55, "H1": -0.01, "H2": 0.01, "H3": 0.0, "H4": 0.02, "H5": 0.02, "H6": 0.0, "H7": 0.0, "H8": 0.04, "H9": 0.03, "H10": 0.05, "H11": 0.0, "H12": 0.05, "H13": 0.05, "H14": 0.02, "H15": 0.01, "H16": 0.04, "H17": 0.08, "H18": 0.06, "H19": 0.04}, "mean_basin_volumes_Å3": {"C": 9.9, "H": 6.7, "N": 15.5}}, "ground_state": {"method": "r²SCAN+rVV10", "program": "our DFT code", "energy_above_hull_meV_per_atom": 145, "magnetic_order": "none"}, "notes_on_the_results": {"notes": ["The basins leave out 3% of the cell, where the density is under 0.001 electrons per bohr³.", "The remaining notes are on the crystal's structure and ground state.", "Its volume ends 6% smaller than in the measured structure from which it began. The calculation leaves out thermal and zero-point expansion."]}, "run_times": {"this_property": ["Our DFT code, r²SCAN+rVV10 single point with Bader charges (76 atoms, 60 k-points): 44 s on 16 vCPUs (AMD EPYC)."]}}